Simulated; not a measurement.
{"formula": "RbKZnSn", "space_group": "P2_1/m", "property": "orbital make-up of the electronic states", "method": {"name": "r²SCAN, with Löwdin's projections of the states", "program": "our DFT code", "known_error": "In our tests on 61 crystals, our DFT code and VASP agreed within 0.05 eV on a centre and 1 point on a share nine times in ten, but another choice of orbitals often changes a share by 10 to 60% of itself, and typically moves a centre by 0.1 eV, or by 0.3 for an early metal's d and 0.7 for a metal's p."}, "notes": ["Our DFT code projects the states on free atoms' orbitals, made orthogonal by Löwdin's method, and our own script averages over energy, so counts and shares are approximate.", "A shell's centre is the mean energy of the middle 80% of its filled states, over all its element's atoms, and its marks are the means around their 10% and 90% points. Its count includes its share of the bonds, so a formally empty shell has one too.", "In our tests against measurement (in arXiv:1505.05245 and arXiv:2007.11150), r²SCAN put the d states of Zn and Cd 1.6 to 3.2 eV too high.", "Energies are from the valence-band top, and states are counted down to −17 eV. A shell may have gaps between its marks, so its centre is a mean and needn't be a level. Weight in a distant band can pull a mark far out, and the centre too.", "The shares of the highest filled and the lowest empty state are means over any states that are degenerate with them. Those within 0.3 eV can differ, since a flatter band nearby can outweigh that state.", "These states are calculated without spin–orbit coupling, which would split Rb 4p and Sn 5p."], "caution": "Some of these results are doubtful; see the notes after them.", "values": {"filled_shells": {"Rb 4p": {"electrons_per_atom": 6.0, "centre_eV": -12.64, "lower_mark_eV": -12.8, "upper_mark_eV": -12.5}, "K 3p": {"electrons_per_atom": 6.0, "centre_eV": -15.28, "lower_mark_eV": -15.3, "upper_mark_eV": -15.2}, "Zn 3d": {"electrons_per_atom": 10.0, "centre_eV": -7.14, "lower_mark_eV": -7.4, "upper_mark_eV": -6.8}, "Sn 5s": {"electrons_per_atom": 1.7, "centre_eV": -6.51, "lower_mark_eV": -8.1, "upper_mark_eV": -3.0}, "Sn 5p": {"electrons_per_atom": 4.0, "centre_eV": -1.14, "lower_mark_eV": -3.3, "upper_mark_eV": -0.3}}, "shares_within_0.3_eV_of_the_valence_band_top_percent": {"Sn 5p": 82, "Zn 3d": 1, "the rest": 17}, "shares_within_0.3_eV_of_the_conduction_band_bottom_percent": {"Sn 5p": 17, "the rest": 83}, "shares_of_the_highest_filled_state_percent": {"Sn 5p": 88, "Zn 3d": 1, "the rest": 11}, "shares_of_the_lowest_empty_state_percent": {"Sn 5p": 22, "the rest": 78}}, "structure": {"cell": {"a": 6.682, "b": 6.474, "c": 7.239, "beta": 107.27}, "sites": [["Rb", "2e", 0.4608, 0.25, 0.8252], ["K", "2e", 0.8074, 0.25, 0.4991], ["Zn", "2a", 0, 0, 0], ["Sn", "2e", 0.2255, 0.25, 0.2565]], "relaxed_in": "r²SCAN", "starting_structure": "a calculated one from the Open Quantum Materials Database"}, "ground_state": {"method": "r²SCAN", "program": "our DFT code", "energy_above_hull_meV_per_atom": 0, "magnetic_order": "none"}, "notes_on_the_results": {"notes": ["The highest energy at which Rb 4p holds most of the states is −12.52 eV, and the next band begins 4.15 eV above that. The highest energy at which K 3p holds most of the states is −15.22 eV, and the next band begins 2.40 eV above that.", "The rest of the states lies in shells that aren't named, such as most elements' outer s, or in no orbital, as between the atoms. At the conduction-band bottom it is so large that the named shells are a poor description. Most metals' empty p shells aren't projected on, so their neighbours' counts and shares take in part of that weight.", "The remaining notes are on the crystal's structure and ground state.", "At its size, the gap in r²SCAN is typically 20 to 40% too narrow, by our tests, and can be under half the real one."]}, "run_times": {"this_property": ["Our DFT code, r²SCAN single point with density of states (8 atoms, 5×5×5 k-mesh, 648-point k-mesh for the density of states): 39 s on 16 vCPUs (Intel Xeon)."]}}